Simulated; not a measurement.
{"series": "Loss of a proton from Cr(III) with 1 × L-tartrate, at a net charge of q", "what_changes": "the net charge q, by protons", "about": "These values are gathered from the members' own records, and the series may have further members that aren't given here. A pair of members is compared in the methods that have both. The methods disagree on it if two put it in opposite orders, each by more than any stated margin, and it's otherwise too close to tell if one is within that margin. Signs are counted likewise. A percentage is null where the mean size is within the margin. Agreement between methods doesn't show that they're right.", "quantities": [{"quantity": "pKa, with 12 outer waters", "methods_and_checks": ["Single points in def2-TZVPD and SMD water, with any CCSD(T) in a local approximation (DLPNO) and near its basis limit, on B3LYP-D4's structures and vibrations of the lowest forms that a learned potential proposed, at 25 °C. Any CCSD(T) has ωB97M-V's outer waters. All methods share their arrangements, which scatter by about 6 kJ/mol a solute, so small differences between members may be chance. Against 183 pKa values of complexes and oxoacids that were measured, or follow from measured constants, ωB97M-V's values with 12 outer waters were 1.6 powers of ten off on average (26% of their mean size), with a mean error of −0.3. The other methods' average misses were: PBE0-D3(BJ) 2.2, r²SCAN-D4 2.6, CCSD(T) 2.1 (on 81). Between like-charged cases that differ only in the ion or the ligand, the 1548 changes were off by 55% of their measured mean size, and 90% of the 1221 of a power of ten or more had the right sign. Within one oxidation state, the 563 changes were off by 80% of their measured mean size, and 85% of the 362 of a power of ten or more had the right sign. The check of ωB97M-V, whose marks were 2 powers of ten, 50% and 85%, was missed. "], "members": [{"member": "q = +2", "note": "[Cr(C₄H₅O₆)(H₂O)₄]²⁺ ⇌ [Cr(C₄H₄O₆)(H₂O)₄]⁺ + H⁺.", "ωB97M-V": 1.1, "PBE0-D3(BJ)": 0.0, "r²SCAN-D4": -1.0}, {"member": "q = +1", "note": "[Cr(C₄H₄O₆)(H₂O)₄]⁺ ⇌ [Cr(C₄H₃O₆)(H₂O)₃] + H₂O + H⁺.", "ωB97M-V": 1.8, "PBE0-D3(BJ)": 1.3, "r²SCAN-D4": 1.0}], "agreement": {"margin": 0.5, "all methods": {"on_each_member's_sign": {"agree": 1, "disagree": 1}, "on_each_pair's_order": {"agree": 1, "disagree": 0}}, "PBE0-D3(BJ) against ωB97M-V": {"on_each_member's_sign": {"agree": 1, "disagree": 0, "too_close_to_tell": 1}, "on_each_pair's_order": {"agree": 1, "disagree": 0}, "mean_difference": -0.8, "mean_absolute_difference_as_percent_of_the_mean_size": 55.2, "mean_absolute_difference_in_changes_between_members_as_percent_of_their_mean_size": 85.7}, "r²SCAN-D4 against ωB97M-V": {"on_each_member's_sign": {"agree": 1, "disagree": 1}, "on_each_pair's_order": {"agree": 1, "disagree": 0}, "mean_difference": -1.45, "mean_absolute_difference_as_percent_of_the_mean_size": 100.0, "mean_absolute_difference_in_changes_between_members_as_percent_of_their_mean_size": 185.7}}}, {"quantity": "pKa, with no outer waters", "methods_and_checks": ["Single points in def2-TZVPD and SMD water, with any CCSD(T) in a local approximation (DLPNO) and near its basis limit, on B3LYP-D4's structures and vibrations of the lowest forms that a learned potential proposed, at 25 °C. Each species' form was chosen by ωB97M-V, allowing for outer waters, and so needn't be its lowest without them, or in another method. Against 184 pKa values of complexes and oxoacids that were measured, or follow from measured constants, ωB97M-V's values with no outer waters were 3.7 powers of ten off on average (61% of their mean size), with a mean error of −1.6. The other methods' average misses were: PBE0-D3(BJ) 3.7, r²SCAN-D4 3.6, LC-ωPBE-D3(BJ) 3.8, CCSD(T) 4.3 (on 98). Between like-charged cases that differ only in the ion or the ligand, the 1583 changes were off by 91% of their measured mean size, and 87% of the 1256 of a power of ten or more had the right sign. Within one oxidation state, the 564 changes were off by 118% of their measured mean size, and 85% of the 363 of a power of ten or more had the right sign. The check of ωB97M-V, whose marks were 2 powers of ten, 50% and 85%, was missed. "], "members": [{"member": "q = +2", "note": "[Cr(C₄H₅O₆)(H₂O)₄]²⁺ ⇌ [Cr(C₄H₄O₆)(H₂O)₄]⁺ + H⁺.", "ωB97M-V": -8.9, "PBE0-D3(BJ)": -7.0, "r²SCAN-D4": -9.0, "LC-ωPBE-D3(BJ)": -6.2}, {"member": "q = +1", "note": "[Cr(C₄H₄O₆)(H₂O)₄]⁺ ⇌ [Cr(C₄H₃O₆)(H₂O)₃] + H₂O + H⁺.", "ωB97M-V": -3.9, "PBE0-D3(BJ)": -0.9, "r²SCAN-D4": -2.0, "LC-ωPBE-D3(BJ)": -1.8}], "agreement": {"margin": 0.5, "all methods": {"on_each_member's_sign": {"agree": 2, "disagree": 0}, "on_each_pair's_order": {"agree": 1, "disagree": 0}}, "PBE0-D3(BJ) against ωB97M-V": {"on_each_member's_sign": {"agree": 2, "disagree": 0}, "on_each_pair's_order": {"agree": 1, "disagree": 0}, "mean_difference": 2.45, "mean_absolute_difference_as_percent_of_the_mean_size": 38.3, "mean_absolute_difference_in_changes_between_members_as_percent_of_their_mean_size": 22.0}, "r²SCAN-D4 against ωB97M-V": {"on_each_member's_sign": {"agree": 2, "disagree": 0}, "on_each_pair's_order": {"agree": 1, "disagree": 0}, "mean_difference": 0.9, "mean_absolute_difference_as_percent_of_the_mean_size": 15.6, "mean_absolute_difference_in_changes_between_members_as_percent_of_their_mean_size": 40.0}, "LC-ωPBE-D3(BJ) against ωB97M-V": {"on_each_member's_sign": {"agree": 2, "disagree": 0}, "on_each_pair's_order": {"agree": 1, "disagree": 0}, "mean_difference": 2.4, "mean_absolute_difference_as_percent_of_the_mean_size": 37.5, "mean_absolute_difference_in_changes_between_members_as_percent_of_their_mean_size": 12.0}}}]}